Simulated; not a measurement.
{"formula": "FrBaPSe4", "space_group": "P2_1/m", "property": "electric field gradients and quadrupole couplings", "method": {"name": "r²SCAN+rVV10", "program": "dft", "known_error": "In our tests on 74 crystals, 83 quadrupole couplings of various elements lay typically 10% from the measured ones, and within 25% four times in five, though small ones can be far off."}, "notes": ["The gradients are for atoms at rest. Vzz is the tensor's principal value of largest size. A coupling is the size of eQVzz/h, for the isotope's tabulated quadrupole moment Q (Stone, IAEA, INDC(NDS)-0833, 2021). A site's number counts its element's sites in the structure's order.", "We haven't compared a gradient at Fr with measurement, so the known error doesn't cover it.", "The values leave out spin–orbit coupling.", "The remaining notes are on the crystal's structure and ground state.", "Nearly all the compounds of Fr from which the hull is built are copies of like elements' compounds, so a missing competing phase is likelier than usual.", "The gap in r²SCAN+rVV10 is typically 20 to 30% too narrow, by our tests."], "structure": {"cell": {"a": 6.741, "b": 7.185, "c": 10.286, "beta": 111.03}, "sites": [["Fr", "2e", 0.1727, 0.25, 0.4079], ["Ba", "2e", 0.2813, 0.25, 0.9685], ["P", "2e", 0.6578, 0.25, 0.7933], ["Se", "2e", 0.8269, 0.25, 0.0247], ["Se", "2e", 0.8745, 0.25, 0.6787], ["Se", "4f", 0.456, -0.0005, 0.7457]], "relaxed_in": "r²SCAN+rVV10", "starting_structure": "a guess, made by putting other elements into another crystal's structure, with its cell estimated from like compounds, by learned potentials and a fit to DFT's volumes"}, "values": {"sites": {"Fr": {"Vzz_1e21_V_per_m2": -16.1, "asymmetry": 0.56}, "Ba": {"Vzz_1e21_V_per_m2": -6.16, "asymmetry": 0.5, "Vzz_axis": "at 14° to its shortest bond (to Se)", "isotope": "137Ba", "quadrupole_coupling_size_MHz": 35.2, "highest_NQR_line_MHz": 18.3}, "P": {"Vzz_1e21_V_per_m2": 1.24, "asymmetry": 0.39}, "Se1": {"Vzz_1e21_V_per_m2": 43.9, "asymmetry": 0.04}, "Se2": {"Vzz_1e21_V_per_m2": 47.6, "asymmetry": 0.09}, "Se3": {"Vzz_1e21_V_per_m2": 45.9, "asymmetry": 0.03}}}, "ground_state": {"method": "r²SCAN+rVV10", "program": "dft", "energy_above_hull_meV_per_atom": 0, "magnetic_order": "none"}, "run_times": {"this_property": ["r²SCAN+rVV10 single point with electric field gradients (14 atoms, 90 k-points): 23 s on 16 vCPUs (Intel Xeon)."]}}